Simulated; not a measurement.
{"formula": "LiPd", "space_group": "P-6m2", "property": "shifts of the vibrations at Γ with pressure", "method": {"name": "harmonic modes at Γ, from force constants by perturbation theory in r²SCAN, in cells with 2% less and more volume, with the shape and atoms relaxed", "program": "The DFT code, with our own scripts for the modes and their slopes", "known_error": "In our only test on a metal, Sb, the slope was nearly twice the measured one, while in 14 insulators without moments, half of 62 measured slopes, all under 10 cm⁻¹ per GPa, were met within 0.4."}, "notes": ["A Grüneisen parameter is −d ln ν/d ln V, and a slope is that times the frequency over the bulk modulus, both at zero pressure and 0 K.", "In our tests on 20 non-magnetic metals in r²SCAN, 1.5 times the k-points along each axis changed the highest line's Grüneisen parameter by 3% or less in 18, and by 10 and 14% in the other two.", "In our tests, two codes' Grüneisen parameters differed by up to 0.15 for lines above 170 cm⁻¹, and mostly by up to 0.4 for those from 90 to 150, and none under 90 was compared.", "The k-points can move a metal's low modes far: in our tests a denser mesh raised one by half in one metal, and made a large imaginary one real in another."], "caution": "Some of these results are doubtful; see the notes after them.", "values": {"highest_mode_slope_cm-1_per_GPa": 10.7, "highest_mode_gruneisen_parameter": 2.29, "least_gruneisen_parameter_of_modes_from_50_cm-1": 1.67, "modes": [{"frequency_cm-1": 189, "symmetry": "E′", "allowed_in": "Raman and infrared", "gruneisen_parameter": 1.67, "slope_cm-1_per_GPa": 3.7, "kinetic_energy_and_motion": "Li 94%"}, {"frequency_cm-1": 397, "symmetry": "A2″", "allowed_in": "infrared", "gruneisen_parameter": 2.29, "slope_cm-1_per_GPa": 10.7, "kinetic_energy_and_motion": "Li 94%"}], "bulk_modulus_GPa": 85, "percent_change_of_axes_for_1_percent_of_volume": {"a": 0.26, "c": 0.49}}, "structure": {"cell": {"a": 2.772, "c": 4.123}, "sites": [["Li", "1a", 0, 0, 0], ["Pd", "1d", "1/3", "2/3", 0.5]], "relaxed_in": "r²SCAN", "starting_structure": "a measured one from the Crystallography Open Database"}, "ground_state": {"method": "r²SCAN", "program": "dft", "energy_above_hull_meV_per_atom": 0, "magnetic_order": "none"}, "notes_on_the_results": {"notes": ["If it's really a metal, free electrons largely hide the infrared lines.", "A separate calculation of its harmonic spectrum, by frozen waves, found no imaginary mode at its own wavevectors."]}, "run_times": {"this_property": ["r²SCAN relaxation in a fixed cell, 5 runs (2 atoms, 9,216 k-points, 1 step): 15 to 19 s each on 4 vCPUs (Intel Xeon), summing to 87 s.", "r²SCAN DFPT Γ-point phonons with their ground state, 3 runs (2 atoms, 9,216 k-points): 68 to 83 s each on 16 vCPUs (Intel Xeon), summing to 3.8 min.", "Together these used 67 vCPU-minutes."]}}